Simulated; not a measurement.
{"material": "P-3m1 PtSe₂(0001) on P6₃/mmc V₂AlC(0001)", "family": "joints between two conductors", "design": {"substrate": "V2AlC", "film": "PtSe2", "fit": 1}, "method": "One abrupt interface between two stoichiometric slabs in vacuum, at 0 K, with the film strained to the substrate. Indices are on the axes of each space group's standard setting. Each crystal was relaxed beforehand in r²SCAN+rVV10 in VASP. The learned potential PET-MAD ranked its faces and endings, and with D3 chose the arrangement, and but for magnetic metals and some other magnets set the film's thinning and inner displacements and each slab's far face, which DFT holds as they are. r²SCAN+rVV10 in our DFT code (PAW, 480 eV, dipole correction) relaxed up to 6 Å on each side of the interface, and the same atoms of each slab alone, for up to three pairs of endings. The values are those of the pair with the highest work of separation less the cost of its two cuts, which is the potential's less what the bare slabs gain in DFT.", "check_against_measurements": {"summary": "The works were compared with published values for 30 pairs. The 6 pairs of solid elements, whose values rest on estimated surface energies, were 0.27 J/m² off (root mean square), but the 24 of a metal on a carbide, nitride or boride, mostly measured as liquid drops and then raised by 28% (the median by which the solid metals' calculated surface energies exceed their liquids' measured surface tensions), were 1.3 J/m² too high on average, and their differences hardly beat predicting none (1.15 against 1.26 J/m²). The work functions of 41 faces, nearly all of elements, were 0.31 eV off, and 0.11 eV too low on average. Works between other compounds, and the distance, are unchecked. About a fifth of the library was added after this comparison: most of its magnets, ordered alloys and semimetals, every crystal of over 24 atoms, and those with Pr, Nd or a noble gas.", "properties": {"work of separation": {"bar": "missed, with an error in a change of 1.18 J/m², against a bar of 0.45 and 1.44 for predicting no change", "least_change_taken_as_resolved": "1.45 J/m²"}, "contact potential": {"bar": "missed, with an error in a change of 0.41 eV, against a bar of 0.30 and 0.82 for predicting no change", "least_change_taken_as_resolved": "0.45 eV"}}}, "warnings": ["Nothing tests how far the two crystals would react in time, or whether this interface could be grown. Other faces, endings or oxygen contents can give very different values."], "caution": "Some of these results are doubtful; see the notes after them.", "substrate": {"formula": "V2AlC", "space_group": "P6_3/mmc", "lattice_lengths_A": [2.88, 2.88, 13.097], "face": "(0001)", "cells_in_the_ending": 1, "outer_planes_before_relaxing": "V, C at 1.1 Å, V at 2.3 Å", "on_the_relaxed_bare_face": "each element's outermost atom lies at a depth of 0.0 Å for V, 1.0 Å for C and 4.4 Å for Al", "bare_work_function_eV": 4.9}, "film": {"formula": "PtSe2", "space_group": "P-3m1", "lattice_lengths_A": [3.73, 3.73, 5.346], "face": "(0001)", "cells_in_the_ending": 1, "outer_planes_before_relaxing": "Se, Pt at 1.3 Å, Se at 2.6 Å", "on_the_relaxed_bare_face": "each element's outermost atom lies at a depth of 0.0 Å for Se and 1.3 Å for Pt", "note": "The lattice lengths are the unstrained crystal's, and the bare levels the strained film's.", "bare_work_function_eV": 4.99}, "fit": "4 cells of PtSe₂(0001) on 7 of V₂AlC(0001), with [1-210] along [5-4-10], in 50.3 Å² and 92 atoms; the film is strained by +2.1% and +2.1% in the plane and −3.1% along its normal", "values": {"work_of_separation_J_per_m2": 2.6, "shortest_distance_across_A": 2.37, "contact_potential_eV": 0.09}, "standard_errors": {"contact_potential_eV": 0.1}, "definitions": {"work_of_separation_J_per_m2": "The energy to part the interface into two relaxed slabs, with the film still strained.", "shortest_distance_across_A": "The shortest distance between an atom of the substrate and one of the film.", "contact_potential_eV": "The film's work function less the substrate's, on the bare faces that join.", "standard_errors": "Rough allowances for tied endings, a field in a slab, charge in r²SCAN's bands or a semimetal's gap on the k-mesh. They aren't statistical, and leave out the method's own error."}, "search": ["the learned potential PET-MAD, with D3's dispersion, relaxed 32 placings of 2 pairs of endings, and has a work of separation of 3.11 J/m² for this one", "V₂AlC ends, before relaxing and in one cell of its face, in V, C at 1.1 Å, V at 2.3 Å", "PtSe₂ ends, before relaxing and in one cell of its face, in Se, Pt at 1.3 Å, Se at 2.6 Å"], "other_endings": [], "bonding": "shortest distance across 2.37 Å (Se–V, the film's atom first); contacts within 1.17 times their covalent radii and 0.7 Å of both atoms' shortest: Se–V 23.9 per nm² at 2.37–2.77 Å, Pt–V 2.0 per nm² at 3.27 Å", "structure": {"cell_A": [[-1.44, 7.482, 0.0], [-5.759, -4.988, 0.0], [0.0, 0.0, 40.32]], "symbols": "Al V C V Al V C V Al V C V Al V C V Al V C V Al V C V Al V C V Al V C V Al V C V Al V C V Al V C V Al V C V Al V C V Al V C V Se Pt Se Se Pt Se Se Pt Se Se Pt Se Se Pt Se Se Pt Se Se Pt Se Se Pt Se Se Pt Se Se Pt Se Se Pt Se Se Pt Se", "substrate_atoms": 56, "positions_from_the_learned_potential_A": [[-4.32, -0.83, 7.27], [-2.88, -1.66, 9.48], [-4.32, -2.49, 10.6], [-4.32, -0.83, 11.73], [-2.88, -1.66, 13.88], [-4.35, -0.85, 16.04], [-4.32, -2.5, 17.2], [-2.86, -1.66, 18.21], [-5.76, 1.67, 7.27], [-4.32, 0.83, 9.48], [-5.76, 0.0, 10.6], [-5.76, 1.67, 11.73], [-4.32, 0.83, 13.88], [-5.75, 1.66, 16.03], [-5.75, -0.0, 17.21], [-4.28, 0.85, 18.28], [-2.88, 1.67, 7.27], [-1.44, 0.83, 9.48], [-2.88, 0.0, 10.6], [-2.88, 1.67, 11.73], [-1.44, 0.83, 13.88], [-2.88, 1.67, 16.03], [-2.9, -0.02, 17.12], [-1.45, 0.81, 18.21], [-4.32, 4.16, 7.27], [-2.88, 3.33, 9.48], [-4.32, 2.5, 10.6], [-4.32, 4.16, 11.73], [-2.88, 3.33, 13.88], [-4.32, 4.15, 16.03], [-4.32, 2.49, 17.13], [-2.91, 3.35, 18.28], [-5.76, -3.32, 7.27], [-5.76, 3.33, 9.48], [-5.76, -4.98, 10.6], [-5.76, -3.32, 11.73], [-5.76, 3.33, 13.88], [-5.75, -3.29, 16.04], [-5.76, -4.96, 17.12], [-5.76, 3.28, 18.28], [-1.44, 4.16, 7.27], [-5.76, -1.66, 9.48], [-1.44, 2.5, 10.6], [-1.44, 4.16, 11.73], [-5.76, -1.66, 13.88], [-1.41, 4.13, 16.04], [-1.44, 2.5, 17.21], [-5.76, -1.66, 18.36], [-1.44, -0.83, 7.27], [-1.44, 5.82, 9.48], [-2.88, 4.99, 10.6], [-1.44, -0.83, 11.73], [-1.44, 5.82, 13.88], [-1.44, -0.83, 16.0], [-2.85, 4.98, 17.12], [-1.45, 5.83, 18.22], [-2.15, 2.89, 33.05], [-2.87, 0.82, 31.79], [-4.31, 2.48, 30.54], [-2.15, 2.89, 27.89], [-2.87, 0.82, 26.63], [-4.31, 2.48, 25.37], [-2.04, 2.74, 22.99], [-2.9, 0.82, 21.78], [-4.32, 2.48, 20.31], [-4.31, -3.34, 33.05], [-6.47, 2.06, 31.79], [-0.71, 1.23, 30.54], [-4.31, -3.34, 27.89], [-6.47, 2.06, 26.63], [-0.71, 1.23, 25.37], [-4.24, -3.16, 22.99], [-6.46, 2.08, 21.78], [-0.24, 1.24, 20.19], [-1.43, -0.85, 33.05], [-3.59, 4.56, 31.79], [-3.59, -1.26, 30.54], [-1.43, -0.85, 27.89], [-3.59, 4.56, 26.63], [-3.59, -1.26, 25.37], [-1.43, -0.85, 22.83], [-3.58, 4.54, 21.78], [-3.84, -0.85, 20.19], [-5.03, 0.4, 33.05], [-5.75, -1.68, 31.79], [-1.43, 4.97, 30.54], [-5.03, 0.4, 27.89], [-5.75, -1.68, 26.63], [-1.43, 4.97, 25.37], [-5.22, 0.38, 23.0], [-5.75, -1.67, 21.64], [-1.67, 4.57, 20.19]], "relaxed_positions_A": [[-4.32, -0.83, 7.27], [-2.88, -1.66, 9.48], [-4.32, -2.49, 10.6], [-4.32, -0.83, 11.73], [-2.88, -1.66, 13.88], [-4.35, -0.85, 16.05], [-4.32, -2.5, 17.21], [-2.85, -1.66, 18.19], [-5.76, 1.67, 7.27], [-4.32, 0.83, 9.48], [-5.76, 0.0, 10.6], [-5.76, 1.67, 11.73], [-4.32, 0.83, 13.88], [-5.75, 1.66, 16.04], [-5.75, 0.0, 17.21], [-4.29, 0.85, 18.28], [-2.88, 1.67, 7.27], [-1.44, 0.83, 9.48], [-2.88, 0.0, 10.6], [-2.88, 1.67, 11.73], [-1.44, 0.83, 13.88], [-2.88, 1.67, 16.04], [-2.89, -0.02, 17.12], [-1.46, 0.8, 18.19], [-4.32, 4.16, 7.27], [-2.88, 3.33, 9.48], [-4.32, 2.5, 10.6], [-4.32, 4.16, 11.73], [-2.88, 3.33, 13.88], [-4.32, 4.15, 16.04], [-4.32, 2.49, 17.12], [-2.91, 3.34, 18.28], [-5.76, -3.32, 7.27], [-5.76, 3.33, 9.48], [-5.76, -4.98, 10.6], [-5.76, -3.32, 11.73], [-5.76, 3.33, 13.88], [-5.76, -3.29, 16.05], [-5.76, -4.97, 17.12], [-5.76, 3.28, 18.28], [-1.44, 4.16, 7.27], [-5.76, -1.66, 9.48], [-1.44, 2.5, 10.6], [-1.44, 4.16, 11.73], [-5.76, -1.66, 13.88], [-1.41, 4.14, 16.05], [-1.44, 2.5, 17.21], [-5.76, -1.66, 18.38], [-1.44, -0.83, 7.27], [-1.44, 5.82, 9.48], [-2.88, 4.99, 10.6], [-1.44, -0.83, 11.73], [-1.44, 5.82, 13.88], [-1.44, -0.83, 15.99], [-2.86, 4.98, 17.12], [-1.46, 5.85, 18.19], [-2.15, 2.92, 33.08], [-2.87, 0.84, 31.82], [-4.31, 2.5, 30.57], [-2.16, 2.92, 27.92], [-2.88, 0.84, 26.66], [-4.32, 2.5, 25.4], [-2.06, 2.74, 23.0], [-2.94, 0.81, 21.84], [-4.32, 2.49, 20.29], [-4.31, -3.32, 33.08], [-6.47, 2.09, 31.82], [-0.71, 1.25, 30.57], [-4.31, -3.32, 27.92], [-6.48, 2.08, 26.66], [-0.72, 1.25, 25.4], [-4.21, -3.15, 23.0], [-6.46, 2.14, 21.83], [-0.26, 1.25, 20.19], [-1.43, -0.82, 33.08], [-3.59, 4.58, 31.82], [-3.59, -1.24, 30.57], [-1.44, -0.82, 27.92], [-3.6, 4.58, 26.66], [-3.6, -1.24, 25.4], [-1.43, -0.83, 22.85], [-3.54, 4.52, 21.83], [-3.83, -0.85, 20.19], [-5.03, 0.42, 33.08], [-5.75, -1.65, 31.82], [-1.43, 5.0, 30.57], [-5.03, 0.42, 27.92], [-5.76, -1.66, 26.66], [-1.44, 4.99, 25.4], [-5.23, 0.42, 23.0], [-5.75, -1.66, 21.65], [-1.66, 4.58, 20.19]], "largest_force_eV_per_A": 0.029}, "notes_on_the_results": {"warnings": ["PtSe₂ has few states at its Fermi level, which its faces, strain or doping can therefore move, and it's calculated without spin–orbit coupling. On this k-mesh its slab shows a gap of 0.21 eV, within which that level is unsure, and the standard errors allow half of it.", "The calculated cell of PtSe₂ differs in shape from its measured one by over 5%, so the fit and the strains may not be the real crystal's."]}, "run_times": ["structure search with the learned potential PET-MAD and D3 (92 atoms): 143 s on 16 vCPUs (AMD EPYC).", "r²SCAN+rVV10 relaxation of a slab in our DFT code, 3 runs (36 to 92 atoms): 30 to 330 s each on 16 vCPUs (AMD EPYC).", "r²SCAN+rVV10 single point of a slab in our DFT code (92 atoms): 197 s on 60 vCPUs (AMD EPYC).", "r²SCAN+rVV10 single point of a slab in our DFT code, 2 runs (36 to 56 atoms): 47 to 138 s each on 16 vCPUs (AMD EPYC)."]}